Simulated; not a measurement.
{"formula": "HfTiCSb", "space_group": "P-3m1", "property": "orbital make-up of the electronic states", "method": {"name": "r²SCAN, with Löwdin's projections of the states", "program": "our DFT code", "known_error": "In our tests on 61 crystals, our DFT code and VASP agreed within 0.05 eV on a centre and 1 point on a share nine times in ten, but another choice of orbitals often changes a share by 10 to 60% of itself, and typically moves a centre by 0.1 eV, or by 0.3 for an early metal's d and 0.7 for a metal's p."}, "notes": ["Our DFT code projects the states on free atoms' orbitals, made orthogonal by Löwdin's method, and our own script averages over energy, so counts and shares are approximate.", "A shell's centre is the mean energy of the middle 80% of its filled states, over all its element's atoms, and its marks are the means around their 10% and 90% points. Its count includes its share of the bonds, so a formally empty shell has one too.", "Energies are from the Fermi level, and states are counted down to −17 eV. A shell may have gaps between its marks, so its centre is a mean and needn't be a level. Weight in a distant band can pull a mark far out, and the centre too.", "Densities of states are of both spins, and are converged to about 5%, except beside narrow peaks and in dips. Those at the Fermi level are averaged over about 0.1 eV, so beside a steep edge they take in its tail.", "The rest of the states lies in shells that aren't named, such as most elements' outer s, or in no orbital, as between the atoms. Most metals' empty p shells aren't projected on, so their neighbours' counts and shares take in part of that weight.", "These states are calculated without spin–orbit coupling, which would split Hf 5d and Sb 5p."], "values": {"filled_shells": {"Hf 5d": {"electrons_per_atom": 3.0, "centre_eV": null, "lower_mark_eV": null, "upper_mark_eV": -0.6}, "Ti 3d": {"electrons_per_atom": 2.9, "centre_eV": -2.38, "lower_mark_eV": -6.6, "upper_mark_eV": -0.3}, "C 2p": {"electrons_per_atom": 3.4, "centre_eV": -3.64, "lower_mark_eV": -5.4, "upper_mark_eV": -2.6}, "Sb 5s": {"electrons_per_atom": 1.6, "centre_eV": -10.03, "lower_mark_eV": -12.2, "upper_mark_eV": -5.6}, "Sb 5p": {"electrons_per_atom": 3.5, "centre_eV": -3.7, "lower_mark_eV": null, "upper_mark_eV": -1.0}}, "states_at_the_fermi_level_per_eV_per_atom": 0.59, "mean_states_per_eV_per_atom_in_ranges_from_the_fermi_level": {"−1.5 to 0 eV": 0.4, "−0.3 to 0 eV": 0.58, "0 to 0.3 eV": 0.51, "0 to 1.5 eV": 0.53}, "shares_at_the_fermi_level_percent": {"Ti 3d": 49, "Sb 5p": 23, "Hf 5d": 20, "C 2p": 4, "Sb 5s": 1, "the rest": 3}, "states_at_the_fermi_level_per_eV_per_atom_of_its_element": {"Hf 5d": 0.48, "Ti 3d": 1.15, "C 2p": 0.085, "Sb 5s": 0.025, "Sb 5p": 0.54}}, "structure": {"cell": {"a": 3.335, "c": 13.399}, "sites": [["Hf", "2d", "1/3", "2/3", 0.0908], ["Ti", "2d", "1/3", "2/3", 0.4209], ["C", "1a", 0, 0, 0], ["C", "1b", 0, 0, 0.5], ["Sb", "2d", "1/3", "2/3", 0.7382]], "relaxed_in": "r²SCAN", "starting_structure": "a calculated one from the Open Quantum Materials Database"}, "ground_state": {"method": "r²SCAN", "program": "our DFT code", "energy_above_hull_meV_per_atom": 41, "magnetic_order": "none"}, "notes_on_the_results": {"notes": ["Part of Hf 5d lies far down, among the s bands, which pull its lower mark down to −9.3 eV, and can pull its centre too, which comes out at −3.53 eV, so neither is given as a value.", "Part of Sb 5p lies far down, among the s bands, which pull its lower mark down to −7.0 eV, so that isn't given as a value.", "Within 1.5 eV of the Fermi level the density of states, per eV and atom and averaged over about 0.1 eV, is highest (0.71) at the upper end of that range. Within 1.5 eV of the Fermi level it is lowest (0.23) at the lower end of that range."]}, "run_times": {"this_property": ["Our DFT code, r²SCAN single point with density of states (8 atoms, 432 k-points, 2,645-point k-mesh for the density of states): 25 s on 16 vCPUs (Intel Xeon)."]}}